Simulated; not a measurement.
{"formula": "CaCu3Ni4O12", "space_group": "Im-3", "property": "plasma frequency and Fermi velocity", "method": {"name": "r²SCAN+U (U = 3 eV on Cu and 2.4 eV on Ni)", "program": "The DFT code and BoltzTraP2 26.3.1", "known_error": "In our tests on 28 metals, its plasma frequencies missed the measured ones by 13% in the median and were mostly too high, most of all in the magnets Fe and FeSn, at 1.7 and 2.6 times the measured."}, "notes": ["BoltzTraP2 interpolated the bands from 159 irreducible k-points. The sums over the Fermi surface are at 300 K, without spin–orbit coupling. The plasma frequency is Drude's, unscreened. All electrons are taken to have one mean free path λ, which isn't calculated. Correlations that make electrons heavier are left out.", "These figures depend on the U, and this method can leave a real Mott insulator metallic.", "These are the figures of the magnetic order that is given, and can change much with that order.", "The remaining notes are on the crystal's structure and ground state.", "r²SCAN+U can choose the wrong magnetic order, or give one to a crystal that really has none."], "caution": "The crystal's structure or ground state is in some doubt; see the notes after the results.", "structure": {"cell": {"a": 7.163}, "sites": [["Ca", "2a", 0, 0, 0], ["Cu", "6b", 0, 0.5, 0.5], ["Ni", "8c", 0.25, 0.25, 0.25], ["O", "24g", 0, 0.1747, 0.3098]], "relaxed_in": "r²SCAN+U (U = 3 eV on Cu and 2.4 eV on Ni)", "starting_structure": "a calculated one from the Materials Project"}, "values": {"plasma_frequency_eV": 2.64, "rms_fermi_velocity_1e5_m_per_s": 3.67, "resistivity_times_mean_free_path_1e-16_ohm_m2": 27.0, "spin_polarisation_of_current_percent": 100}, "ground_state": {"method": "r²SCAN+U", "program": "dft", "energy_above_hull_meV_per_atom": 54, "magnetic_order": "ferromagnetic"}, "notes_on_the_results": {"notes": ["The mean plasma frequency is 2.64 eV for the majority spin and 0.00 eV for the minority spin, which add in squares. In these sums the two spins have 0.18 and 0.00 states per eV and atom. With one relaxation time, the current's spin polarisation is 100%, in favour of the majority spin.", "The remaining notes are on the crystal's structure and ground state.", "The crystal comes out as a metal with its U, which suits insulators: a U favours moments, and an order of charges or orbitals that would open a gap can be missed."]}, "run_times": {"this_property": ["r²SCAN+U single point with band energies, 5 runs (20 atoms, 8×8×8 k-mesh, spin-polarised): from 19 s (bands at 35 k-points) to 60 s (bands at 320 k-points) on 16 vCPUs (AMD EPYC), summing to 3.1 min.", "BoltzTraP2, band interpolation and Boltzmann transport, 3 runs (20 atoms): from 5 s (11 bands, 35 irreducible k-points) to 5 s (10 bands, 159 irreducible k-points) on 4 vCPUs (Intel Xeon), summing to 15 s.", "Together these used 51 vCPU-minutes."]}}